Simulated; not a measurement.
{"fragment": "CH2", "formula": "CH2", "covered_by": "Si*, 18 in the cell, or 11.7 a nm²", "face": "NbSi₂(10-12)", "about": "Part of a network of reactions for the thermal atomic layer deposition of NbSi2 on itself. The slab was cut from the crystal at rev-vdW-DF2's lattice (a = 4.810, c = 6.607 Å), and is 7.6 Å thick, with its lowest 52% of atoms held and Si outermost. In rev-vdW-DF2 it had the lowest surface energy, by only 1 to 3%, of 24 endings of 6 low-index faces that aren't polar, each in its smallest cell, at chemical potentials midway between those of the film's equilibria with its two neighbouring solids. In rev-vdW-DF2's tests of this slab with Cl, CO and an adatom, a finer k-mesh than the energies' moved an energy of adsorption by up to 0.006 eV (0.5%), a wider cell (where the site was the same) by 0.01 eV (1.0%), and more held layers by 0.03 eV (2.5%), where the percentages are of those energies' mean size.", "method": "Plane-wave PAW DFT in our DFT code. rev-vdW-DF2 made the structures and vibrations, from starts that learned potentials proposed, and r²SCAN+rVV10, optB88-vdW and RPBE are single points on those structures. optB88-vdW is close kin to rev-vdW-DF2, so their agreement shows little. RPBE has no dispersion, so it binds large fragments too weakly, to the slab and to each other. A star marks what is adsorbed. Energies are electronic, with no zero-point energy unless they say so. PET-MAD ran with D3 dispersion. The slab is Nb27Si60, with its lowest 45 atoms held, in a cell of 1.53 nm² by 25 Å, with a dipole correction. Its k-mesh is 2×2 shifted for structures and 3×3 shifted for energies, which are extrapolated from a Gaussian smearing of 0.2 eV. Each energy had a search for lower electronic states. rev-vdW-DF2's also tested for a magnet, and the other methods have spin only where it found one. In a bond or a structure the slab's atoms are marked (s) and the layer's (l), and z is from the slab's highest atom under the layer alone. Atoms count as bonded within 1.22 times the sum of their covalent radii plus 0.1 Å, and hollows of different stacking aren't told apart. Wavenumbers are with the slab held still, so by the reduced mass the stretch of a bond to one of its atoms is too low, by up to about half where that atom is much the lighter. The layer is held still too, so the stretch of a heavy atom's bond to one of its light atoms can be several times too low. The layer serves as the surface. Its atoms stay near their places in the lowest arrangement found in which all touch the slab, and none of the slab's moves by over about 1.8 Å. Each energy is taken against that layer alone. Whatever the equation names is added to the whole layer. Whether such a layer would form, or last at a process's temperature, isn't tested here.", "the_layer_alone_in_rev-vdW-DF2": {"copies_by_their_bonds": {"Si to 1 Nb and 1 Si": 6, "Si to 1 Nb and 2 Si": 3, "Si to 1 Si": 2, "Si to 2 Nb and 2 Si": 1, "Si to 1 Nb and 3 Si": 1, "Si to 3 Si": 1, "Si to 2 Nb and 1 Si": 1, "Si to 2 Nb and 3 Si": 1, "Si to 1 Nb and 4 Si": 1, "Si to 2 Si": 1}, "contacts_of_bonding_length_between_copies": {"Si–Si": 20}, "it_rebuilds_the_face": "It moves atoms of the slab by up to about 0.9 Å."}, "known_errors": ["Against 9 binding energies of H, O and small molecules on Ru, Rh and Ir, derived from measurements, the mean absolute error was 0.33 eV (29% of the mean size) in rev-vdW-DF2, 0.49 (43%) in r²SCAN+rVV10, 0.33 (29%) in optB88-vdW and 0.29 (25%) in RPBE. In rev-vdW-DF2, all of them were too strong. RPBE's error is mostly that of NH₃ and two alkanes, which it binds too weakly or not at all. In rev-vdW-DF2, 7 differences between them of over 0.2 eV (0.61 on average) were 25% off, and 100% had the right sign. So rev-vdW-DF2 missed our pass mark (0.2 eV and 25%, with differences under 50% off and 85% right in sign). Trends between faces are barely tested. No measured case had a halogen, a precursor or a large ligand, or was on Mo or a compound.", "That check is of clean faces. Among spectators only two values were checked, water's binding among O on Ru and CO's barrier to burning among O on Rh (with 0.44 of a layer, against the measured 0.5), and the mean absolute error was 0.18 eV (20% of the mean size) in rev-vdW-DF2, 0.33 (37%) in r²SCAN+rVV10, 0.18 (21%) in optB88-vdW and 0.27 (30%) in RPBE. These are too few for a pass.", "A lower arrangement may exist. A fragment that is no step's reactant has seldom had such a start.", "Of 161 random states and tops on covered faces, a search twice as long from another seed found one lower by over 0.1 eV for 29 (18%), by 1.12 eV at most, and only a higher one for 25. It found one for 1 of the 2 that had none.", "In 14 random cases with no spin in the narrower cells, VASP's r²SCAN+rVV10 gave the saddles' heights over their two ends within 0.008 eV of this program's on average (1.0% of their mean size), and 0.04 eV at worst."], "search": "The learned potential PET-MAD relaxed 32 starts, and then 16 changes to the lowest. Another learned potential relaxed the lowest again, with more starts. DFT relaxed 3 of the proposed structures.", "reaction": "CH4(g) → CH2* + H2(g)", "its_energy_eV": {"covered": {"rev-vdW-DF2": 0.08, "r²SCAN+rVV10": -0.06, "optB88-vdW": 0.08, "RPBE": 0.41, "range": "0.47 eV, 298% of their mean size (0.14 eV without RPBE)", "signs": "differ"}, "clean": {"rev-vdW-DF2": 0.44, "r²SCAN+rVV10": 0.43, "optB88-vdW": 0.46, "RPBE": 0.91}}, "rise_from_the_clean_face_eV": {"rev-vdW-DF2": -0.36, "r²SCAN+rVV10": -0.49, "optB88-vdW": -0.38, "RPBE": -0.5, "range": "0.14 eV, 32% of their mean size (0.13 eV without RPBE)", "signs": "agree"}, "in_rev-vdW-DF2": {"bonded": "C to 2 Si", "bonded_on_the_clean_face": "C to 1 Nb and 2 Si; H to 1 Nb", "bonds_to_the_slab_Å": {"C1–Si(l)": [1.9, 1.92]}, "own_bonds_Å": {"C1–H2": 1.1, "C1–H3": 1.1}, "bader_charge_e": -1.25, "bader_charges_e": {"C1": -1.34, "H2": 0.04, "H3": 0.05}, "work_function_eV": {"the_layer_alone": 4.7, "with_it": 4.54}, "wavenumbers_cm-1": "180 456 561 607 811 895 1319 2949 3025", "structure_Å": "C1 0.00 0.00 2.04; H2 0.77 0.57 2.59; H3 -0.85 -0.21 2.70; Si(l) -0.30 0.88 0.36; Si(l) 0.77 -1.43 1.06"}, "run_times": ["a search for a fragment's layers with the learned potential PET-MAD (120 atoms): 4,608 s on 16 vCPUs (AMD EPYC).", "anneals by molecular dynamics, and relaxations with a learned potential, and not DFT (105 atoms): 110 s on one shared H100.", "relaxations with a learned potential, and not DFT, 2 runs (105 to 108 atoms): 2 to 5 s each on one shared H100.", "rev-vdW-DF2 relaxation of a slab in our DFT code, 8 runs (105 to 108 atoms): 64 to 175 s each on 16 vCPUs (AMD EPYC, Intel Xeon).", "rev-vdW-DF2 single point on a slab in our DFT code, with a search for lower electronic states, 3 runs (105 to 108 atoms): 30 to 552 s each on 16 vCPUs (AMD EPYC, Intel Xeon).", "a search for a fragment's poses with the learned potential PET-MAD (108 atoms): 282 s on 16 vCPUs (Intel Xeon).", "r²SCAN+rVV10 single point on a slab in our DFT code, with a search for lower electronic states, 2 runs (105 to 108 atoms): 124 to 175 s each on 16 vCPUs (AMD EPYC).", "optB88-vdW single point on a slab in our DFT code, with a search for lower electronic states, 2 runs (105 to 108 atoms): 47 to 72 s each on 16 vCPUs (AMD EPYC).", "RPBE single point on a slab in our DFT code, with a search for lower electronic states, 2 runs (105 to 108 atoms): 38 to 42 s each on 16 vCPUs (AMD EPYC).", "rev-vdW-DF2 force constants of an adsorbate by finite differences in our DFT code (108 atoms): 277 s on 16 vCPUs (AMD EPYC)."]}